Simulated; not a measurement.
{"what": "Modifying a surface, as before an etch: added N, on bare Rh(111)", "coverage": "3 N atoms in the cell, which is 4.0 per nm², or 1/4 for each (1×1) cell of the unreconstructed face", "series": "The coverage changes, through 1, 3, 4, 6, 9 and 12 in the cell.", "method": "Plane-wave PAW DFT in our DFT code, with a smooth cutoff centred on 570 eV, a shifted 4×4 mesh, a dipole correction, and Gaussian smearing of 0.2 eV, extrapolated to zero. Slabs and gases were relaxed in r²SCAN+rVV10. RPBE and rev-vdW-DF2 are single points on the r²SCAN+rVV10 structures and lattice, and of those only rev-vdW-DF2 has dispersion. The cell keeps the untreated lattice, so a modified layer can be strained. Energies have no zero-point, thermal or spin–orbit terms, and none is a barrier. Each slab's energy had a search for lower electronic states, spin-polarised ones included. Each gas is the lowest of a few shapes, in each functional's own lowest spin, which needn't be the measured ground state.", "starting_surface": "Rh₆₀, over 74.6 Å². The slab was cut from the bulk crystal, with 5 atomic layers. The lowest 2 are held at the bulk's places.", "search": "Basin hopping with short anneals, on the learned potentials PET-MAD-XS and PET-MAD-S (1.6), which have no spin, tried 7,277 structures, with the added atoms on the surface, in its bonds and beneath it. The lowest structures with other added elements were also tried here, first on a learned potential. The surface's own atoms could move, but none was added or lost. A structure didn't count if a molecule had come off, if two like added atoms had bonded, if one lay among the held atoms, or if it stood over 6 Å above the starting top. DFT calculated 16 of them and relaxed 4, with PET-MAD-S choosing the optimiser's steps. The lowest in this cell needn't be the real surface's form, nor one that it can reach.", "known_errors": "This kind's check against measurements passed for structures, and missed for energies and levels. In r²SCAN+rVV10, 25 bond lengths of adatoms on metals, Si and Ge were off by a mean 1.3% (0.03 Å), and the commonest site was right in all 30 layers, though for I on Ni(100) the lowest structure was a rebuilt one, and not the measured overlayer. It overbound H, O, Cl and I on metals by a mean 12% of the bond to the free atom (0.41 eV in 14 cases, against a mark of 8%), and by 28% in the four with a halogen. On those 14, rev-vdW-DF2 erred by 12% and RPBE by 5%. They take the lowest calculated coverage, which can be below the measured one. In r²SCAN+rVV10, eight changes of a work function, ionisation energy or electron affinity were off by a mean 38% (0.51 eV, against a mark of 25%), and 11 of 12 measured signs were right. The largest error was 87% (2.6 eV), for O on diamond, where the search found a rebuilt layer that the real surface needn't have. Against nine measured enthalpies of reactions among main-group gases, the bare electronic energies were off by a mean 2% (0.16 eV) in r²SCAN+rVV10, 8% in RPBE, 5% in rev-vdW-DF2 and 2% in HSE06. Against four of tungsten's fluorides, which also lack spin–orbit coupling, r²SCAN+rVV10 overbound by a mean 7% (0.9 eV). Removal energies haven't been checked against measurements, and aren't etch rates. They can jump by several eV between coverages, with how well the hole heals. Of about 1,600 whose remaining atoms another calculation also reached, a fifth were over 10% lower with the rest in its lowest known form. RPBE's removal energies can be far below the others'. In one test each on Si, TiN and HfO₂, relaxing the slabs in RPBE at its own volume raised them by 1, 5 and 19% (up to 0.65 eV), which closed under a fifth of that difference. A second search, twice as hard and from another seed, ended over 0.05 eV a cell above or below the first in 3 of 78 plain overlayers, and in 33 of 76 rebuilt layers. Those 33 differed by a median 3% of the mean reaction energy (0.04 eV), and four by over 10%. On the same structures and one k-point, VASP differed from our DFT code by a mean 0.7% in both 173 reaction energies (0.01 eV) and 100 removal energies (0.03 eV).", "doubts": ["Some of these results are doubtful; see the notes after them."], "lowest_structure_in_r²SCAN+rVV10": "The added atoms lie on the surface, and break none of its back bonds.", "reaction_energies_eV (negative is downhill)": [{"reaction": "1/2 N₂(g) → N(surface)", "mean_from_the_starting_surface": {"r²SCAN+rVV10": -0.49, "RPBE": 0.06, "rev-vdW-DF2": -0.39}, "methods_on_its_sign": "they disagree, though the two with dispersion agree", "mean_from_1_to_3_in_the_cell": {"r²SCAN+rVV10": -0.44, "RPBE": 0.1, "rev-vdW-DF2": -0.34}}, {"reaction": "N(g) → N(surface)", "mean_from_the_starting_surface": {"r²SCAN+rVV10": -5.29, "RPBE": -5.0, "rev-vdW-DF2": -5.55}, "methods_on_its_sign": "they agree"}, {"reaction": "NH₃(g) → N(surface) + 3/2 H₂(g)", "mean_from_the_starting_surface": {"r²SCAN+rVV10": 0.5, "RPBE": 0.86, "rev-vdW-DF2": 0.45}, "methods_on_its_sign": "they agree"}], "taking_off_an_atom": {"about": "The energy to take one atom of the surface into the gas, alone or with ligands from within 5 Å. PET-MAD-S ranked up to 12 unlike atoms that have enough within that reach, mostly with only their own and the nearest others, and DFT relaxed what the easiest of those left behind. That had no further search, so each value is an upper bound on its reaction's energy in this cell. A lone atom was taken from a modified site. Bonds and moves are net changes, since a like atom can drop into the hole. Only these products were tried.", "from_this_surface": [{"leaves_as": "Rh(g)", "its_unpaired_electrons_in_r²SCAN+rVV10": 3, "energy_eV": {"r²SCAN+rVV10": 6.81, "RPBE": 5.7, "rev-vdW-DF2": 7.07}, "methods_on_the_sign": "they agree", "bonds_cut": {"Rh–Rh": 9, "Rh–N": 1}, "net_bonds_gained_by_the_rest": {"Rh–N": 1}, "atoms_tried": 2, "largest_move_of_the_rest_Å": 1.36, "doubts": ["Some of these results are doubtful; see the notes after them."], "notes_on_the_results": {"doubts": ["It's magnetic in r²SCAN+rVV10 (8.2 μB over all atoms) but hardly or not at all in RPBE, so that may be r²SCAN's known excess of magnetism.", "In r²SCAN+rVV10 the program warned of: unconfirmed state.", "In RPBE the program warned of: unconfirmed state.", "In rev-vdW-DF2 the program warned of: unconfirmed state."]}}], "from_the_starting_surface": [{"leaves_as": "Rh(g)", "its_unpaired_electrons_in_r²SCAN+rVV10": 3, "energy_eV": {"r²SCAN+rVV10": 7.18, "RPBE": 6.11, "rev-vdW-DF2": 7.41}, "methods_on_the_sign": "they agree", "bonds_cut": {"Rh–Rh": 9}, "atoms_tried": 1, "largest_move_of_the_rest_Å": 0.04, "doubts": ["Some of these results are doubtful; see the notes after them."], "notes_on_the_results": {"doubts": ["It's magnetic in r²SCAN+rVV10 (10.7 μB over all atoms) but hardly or not at all in RPBE, so that may be r²SCAN's known excess of magnetism.", "In r²SCAN+rVV10 the program warned of: unconfirmed state.", "In RPBE the program warned of: unconfirmed state.", "In rev-vdW-DF2 the program warned of: unconfirmed state."]}}]}, "the_modified_layer": {"about": "All in r²SCAN+rVV10, as means over each group. For the surface's own atoms, two numbers are the values before and after the modification. Bonds are judged by distance. A back bond joins two of the starting surface's atoms, other than H and terminal groups, and counts as broken once it's 25% longer or another atom has gone into it. ICOHP (more negative for a stronger covalent bond, and not a bond energy) and the bond order ICOBI come from our DFT code's own, still provisional projection, and compare only between bonds of the same elements. Bader's charges are left out where their basins are in doubt. Löwdin's depend on the projection, and show only trends.", "added_atoms": [{"atoms": "3 N, bonded to 3 Rh, in an hcp hollow", "height_over_those_Å": 1.04, "Bader_charge_e": -0.69, "Löwdin_charge_e": -0.52, "N–Rh": {"length_Å": 1.886, "ICOHP_eV": -5.02, "ICOBI": 0.77}}], "lowest_and_highest_added_atom_over_the_starting_top_Å": [1.12, 1.12], "mean_distance_to_the_nearest_like_added_atom_Å": {"N": 4.64}, "the_surface's_atoms": [{"atoms": "9 Rh, bonded to 1 N of the added atoms", "rise_Å": 0.08, "Bader_charge_e": [-0.05, 0.21], "change_of_Löwdin_charge_e": 0.21, "size_of_the_Hirshfeld_moment_μB": [0.26, 0.04], "back_bonds_an_atom": {"before": 9.0, "kept": 9.0}, "kept_back_bonds": {"to": "Rh", "length_Å": [2.668, 2.699], "ICOHP_eV": [-1.27, -1.07], "ICOBI": [0.255, 0.212]}}], "broken_back_bonds_in_the_cell": 0, "the_cell's_net_and_summed_absolute_moments_μB": {"before": [8.81, 10.3], "after": [3.01, 7.4], "note": "5.2 of that last sum lies on the held atoms at the slab's back, and not in the modified layer."}}, "levels_eV": {"work_function_before_and_after": {"r²SCAN+rVV10": [5.24, 5.65], "RPBE": [4.99, 5.35], "rev-vdW-DF2": [5.44, 5.78]}, "its_change": {"r²SCAN+rVV10": 0.41, "RPBE": 0.36, "rev-vdW-DF2": 0.34}}, "other_structures": {"others_that_r²SCAN+rVV10_relaxed_to_within_0.01_to_0.2_eV_a_cell": 2, "some_with_other_sites_or_bonds (which needn't be the next lowest)": [{"r²SCAN+rVV10_energy_above_this_one_eV_a_cell": 0.82, "added_atoms": "3 N bonded to 3 Rh. Broken bonds of the surface's own: 44. New ones: 44."}]}, "structure": {"about": "Relaxed in r²SCAN+rVV10, in Cartesian Å, and without its 36 deepest atoms.", "cell": [[9.279, 0.0, 0.0], [-4.639, 8.036, 0.0], [0.0, 0.0, 28.0]], "added": ["N -1.53 8.01 11.82", "N 5.39 4.02 11.82", "N 7.75 0.02 11.81"], "others": ["Rh -0.74 6.64 10.78", "Rh 3.80 4.02 10.78", "Rh -0.74 1.40 10.78", "Rh -3.10 8.03 10.77", "Rh -3.09 5.36 10.77", "Rh 3.87 1.34 10.77", "Rh 3.87 6.69 10.77", "Rh 6.18 0.00 10.77", "Rh 6.19 2.67 10.77", "Rh -0.73 4.02 10.70", "Rh 1.52 2.72 10.70", "Rh 1.52 5.32 10.70", "Rh 5.41 1.34 8.56", "Rh 5.41 6.70 8.56", "Rh 3.10 2.67 8.56", "Rh -1.56 5.36 8.56", "Rh 3.10 5.37 8.56", "Rh 7.72 2.68 8.56", "Rh 0.78 6.71 8.56", "Rh 0.78 1.33 8.56", "Rh 0.77 4.02 8.52", "Rh 7.74 0.01 8.49", "Rh 5.41 4.02 8.49", "Rh -1.54 8.03 8.49"]}, "notes_on_the_results": {"doubts": ["It's magnetic in r²SCAN+rVV10 (7.4 μB over all atoms) but hardly or not at all in RPBE, so that may be r²SCAN's known excess of magnetism.", "In r²SCAN+rVV10 the program warned of: unconfirmed state.", "In RPBE the program warned of: unconfirmed state.", "In rev-vdW-DF2 the program warned of: unconfirmed state.", "Of the starting surface: It's magnetic in r²SCAN+rVV10 (10.3 μB over all atoms) but hardly or not at all in RPBE, so that may be r²SCAN's known excess of magnetism."]}, "run_times": ["r²SCAN+rVV10 relaxation of the starting surface in our DFT code, with other functionals' single points (60 atoms): 2,460 s on 16 vCPUs (AMD EPYC).", "r²SCAN+rVV10 relaxations of a gas in our DFT code, with other functionals' single points, 5 runs (1 to 4 atoms): 29 to 394 s each on 8 vCPUs (AMD EPYC, Intel Xeon).", "relaxations with the treatment undone, on the learned potential PET-MAD-S (1.6): 30 s on 32 vCPUs (Intel Xeon).", "r²SCAN+rVV10 relaxations of the surfaces that products leave behind, in our DFT code, with other functionals' single points, 2 runs (59 to 62 atoms): 1,596 to 2,446 s each on 32 vCPUs (AMD EPYC).", "basin hopping on the learned potentials PET-MAD-XS and PET-MAD-S (1.6), 2 runs (63 atoms): 624 to 677 s each on 16 vCPUs (AMD EPYC, Intel Xeon).", "r²SCAN+rVV10 relaxations of a coverage's candidates in our DFT code, with other functionals' single points (63 atoms): 6,885 s on 32 vCPUs (AMD EPYC).", "relaxations with a learned potential, and not DFT (63 atoms): 1 s on one shared H100."]}